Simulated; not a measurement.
{"formula": "C9H14ClNO6", "space_group": "C2/c", "property": "relaxed structure and formation energy", "method": {"name": "r²SCAN+rVV10", "program": "dft", "known_error": "On molecular and organic crystals with hydrogen in our tests, none with a Hubbard U, it put 14 formation energies 0.1 eV per atom below their measured enthalpies, and made volumes 5% too small, on average. Its competing phases and elements may have used any of our builds. Put on one zero, their energies agreed within 0.13 meV per atom in nine of ten, but about one magnetic run in fifty ended in another state."}, "notes": ["The hull is built from a list of measured and predicted phases of these elements, in the same method. Most of those were relaxed by a learned potential and then loosely by DFT, which in a few left the potential's cell as it was.", "The formation energy leaves out zero-point energy, which matters with so much hydrogen, and in our tests those of compounds rich in N–H bonds lay 0.06 to 0.19 eV per atom below their measured enthalpies.", "The cohesive energy is relative to free atoms, and not to free molecules.", "An organic compound can lie far above the hull and still keep, since its bonds change only over high barriers.", "The groups are judged by their atoms' distances, and leave out bonds to metals.", "A label such as C1 counts that element's sites, in the structure's order.", "The formation energy is relative to graphite, H₂ molecules, O₂ molecules, N₂ molecules and Cl₂ molecules.", "Our list of phases has no other structure of this formula, so none was compared.", "In a crystal of molecules, the gap in r²SCAN+rVV10 was typically 35 to 45% narrower than by G₀W₀ in our tests."], "values": {"formation_energy_eV_per_atom": -0.593, "energy_above_hull_meV_per_atom": 127, "cohesive_energy_eV_per_atom": 4.63, "band_gap_eV": 3.47, "gap_is_direct": false, "least_direct_gap_eV": 3.49, "density_g_per_cm3": 1.61, "volume_Å3_per_atom": 8.91, "magnetic_order": "none", "covalent_groups_of_non_metals_per_formula_unit": {"C9H10NO4": 1, "H2O": 2}, "dimensions_of_bonding": 0, "is_polar": false, "nearest_neighbours_Å": {"H–O": 0.98, "H–N": 1.04, "C–H": 1.08, "C–O": 1.23, "C–N": 1.35, "C–C": 1.39, "H–Cl": 2.1}, "neighbours": {"C1": "1 H at 1.08 Å and 2 C at 1.39 Å (C–C–C 122°)", "C2": "3 C (1 at 1.39, 1 at 1.40 and 1 at 1.49 Å)", "C3": "1 N at 1.35 Å and 2 C at 1.40 and 1.48 Å", "C4": "2 O at 1.23 and 1.31 Å (125° apart) and 1 C at 1.49 Å", "C5": "3 H at 1.09 Å and 1 C at 1.48 Å", "H1, H3, H6 and H7": "1 C at 1.08 to 1.09 Å", "H2": "1 N at 1.04 Å, facing 1 Cl at 2.11 Å (N–H···Cl 180°)", "H4": "1 O at 0.98 Å, facing 1 Cl at 2.10 Å (O–H···Cl 172°)", "H5": "1 O at 0.98 Å, facing 1 O at 1.73 Å (O–H···O 162°)", "H8": "1 O at 1.03 Å, facing 1 O at 1.48 Å (O–H···O 176°)", "O1": "2 H at 0.98 Å (105° apart)", "O2": "1 C at 1.23 Å", "O3": "1 H at 1.03 Å and 1 C at 1.31 Å", "N": "1 H at 1.04 Å and 2 C at 1.35 Å (C–N–C 127°)", "Cl": "3 H (2 at 2.10 and 1 at 2.11 Å)"}, "lowest_mixture_of_other_formulas": [{"formula": "H2O", "space_group": "R-3", "share_of_atoms": 0.484, "formation_energy_eV_per_atom": -1.067, "structure_is_from": "the Materials Project"}, {"formula": "C", "share_of_atoms": 0.274}, {"formula": "NH4Cl", "space_group": "P-43m", "share_of_atoms": 0.194, "formation_energy_eV_per_atom": -0.706, "structure_is_from": "the Materials Project"}, {"formula": "CO2", "space_group": "Pa-3", "share_of_atoms": 0.048, "formation_energy_eV_per_atom": -1.384, "structure_is_from": "the Materials Project"}], "energy_above_that_mixture_meV_per_atom": 127}, "structure": {"cell": {"a": 8.297, "b": 10.429, "c": 13.087, "beta": 102.56}, "sites": [["C", "4e", 0, 0.0115, 0.25], ["C", "8f", 0.0789, 0.0527, 0.6818], ["C", "8f", 0.0823, 0.1865, 0.6844], ["C", "8f", 0.1564, 0.0277, 0.1114], ["C", "8f", 0.1707, 0.2717, 0.6243], ["H", "4e", 0, 0.1154, 0.25], ["H", "4e", 0, 0.6555, 0.25], ["H", "8f", 0.1096, 0.272, 0.5416], ["H", "8f", 0.0938, 0.4143, 0.1168], ["H", "8f", 0.1716, 0.2951, 0.0757], ["H", "8f", 0.1733, 0.3692, 0.6542], ["H", "8f", 0.204, 0.264, 0.3696], ["H", "8f", 0.2544, 0.0299, -0.008], ["O", "8f", 0.1438, 0.3849, 0.0595], ["O", "8f", 0.178, 0.1426, 0.129], ["O", "8f", 0.1915, 0.0318, 0.5312], ["N", "4e", 0, 0.7555, 0.25], ["Cl", "4e", 0, 0.4532, 0.25]], "relaxed_in": "r²SCAN+rVV10", "before_relaxation": {"source": "a measured one from the Crystallography Open Database", "space_group": "C2/c", "cell": {"a": 8.23, "b": 10.782, "c": 13.882, "beta": 98.11}, "sites": [["C", "4e", 0, 0.0148, 0.25], ["C", "8f", 0.0776, 0.0469, 0.6817], ["C", "8f", 0.08, 0.1764, 0.6835], ["C", "8f", 0.1544, 0.032, 0.1112], ["C", "8f", 0.1647, 0.2605, 0.6209], ["H", "4e", 0, 0.1011, 0.25], ["H", "4e", 0, 0.679, 0.25], ["H", "8f", 0.1085, 0.2583, 0.5554], ["H", "8f", 0.12, 0.409, 0.12], ["H", "8f", 0.156, 0.315, 0.078], ["H", "8f", 0.1638, 0.3437, 0.6455], ["H", "8f", 0.224, 0.2664, 0.3784], ["H", "8f", 0.2391, 0.023, 0.0024], ["O", "8f", 0.1599, 0.3871, 0.0727], ["O", "8f", 0.1671, 0.1435, 0.124], ["O", "8f", 0.1999, 0.0266, 0.5376], ["N", "4e", 0, 0.7674, 0.25], ["Cl", "4e", 0, 0.4743, 0.25]]}}, "measured": ["Measured at an unlisted temperature: a = 8.230 Å, b = 10.782 Å, c = 13.882 Å and β = 98.11° (Yao, Acta Crystallographica E, 2010; COD 2226274). The relaxed volume is 9.4% smaller. In the measured cell, the relaxed fractional coordinates put every atom but H within 0.23 Å of its measured place, and every H within 0.31 Å. A measured place of H is often rough, above all where it was found with X-rays, which hardly see H and put it too near the atom that it is bonded to."], "notes_on_the_results": {"notes": ["DFT reaches this structure both by itself and after a learned potential has taken the relaxation's first steps. No distortion of lower symmetry was looked for, except any that an order of spins or orbitals brings, so the crystal may be unstable against one.", "Its volume ends 9% smaller than in the measured structure from which it began. The calculation leaves out thermal and zero-point expansion.", "The strongest bonds, judged by their lengths, form separate C₉H₁₀O₄N and H₂O groups and single Cl atoms, and the shortest contact between those is H–O at 1.48 Å. Between atoms other than H it is O–O at 2.52 Å.", "No moments survive from a start with parallel spins.", "The band gap is indirect, from the zone-boundary point k = (0.5, 0.5, 0) to a point near k = (0.06, 1, −0.33). The least direct gap lies at the zone-boundary point k = (0.5, 0.5, −0.5). Here k is in the reciprocal axes of the conventional cell."]}, "run_times": {"relaxation_and_ground_state": ["The learned potential PET-MAD, first guess at the structure, which DFT may not use (62 atoms): 32 s on 4 vCPUs (AMD EPYC).", "r²SCAN+rVV10 single point, 2 runs (62 atoms, 18 k-points, spin-polarised): 13 to 14 s each on 16 vCPUs (AMD EPYC).", "r²SCAN+rVV10 relaxation, 5 runs (62 atoms): from 11 s (18 k-points, 2 steps) to 27 s (18 k-points, 15 steps) on 16 vCPUs (AMD EPYC), summing to 90 s.", "r²SCAN+rVV10 single point with band energies, 3 runs (62 atoms, 18 k-points): from 11 s (bands at 20 k-points) to 22 s (bands at 69 k-points) on 16 vCPUs (AMD EPYC), summing to 54 s.", "Together these used 48 vCPU-minutes."]}}